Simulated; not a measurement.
{"formula": "MnCo3Sb12", "space_group": "R-3", "property": "electric field gradients and quadrupole couplings", "method": {"name": "r²SCAN", "program": "dft", "known_error": "In our tests on 74 crystals, none a known magnet or with a U, 83 quadrupole couplings lay typically 10% from the measured ones, but small ones can be far off, and in four salts with nearly degenerate d orbitals Fe's Mössbauer splittings were mostly 1.6 to 3 times too large."}, "notes": ["The gradients are for atoms at rest. Vzz is the tensor's principal value of largest size. A coupling is the size of eQVzz/h, for the isotope's tabulated quadrupole moment Q (Stone, IAEA, INDC(NDS)-0833, 2021). A site's number counts its element's sites in the structure's order.", "Spin–orbit coupling is left out, which can move the gradients at and beside Sb. In our tests it moved some heavy elements' by next to nothing, and Bi's in Bi₂Se₃ by over half.", "The gradients are those of the magnetic state, whose order, uneven filling of the orbitals or slight distortion can give a site a gradient or an asymmetry that the structure's symmetry forbids. Where it makes a site's atoms differ, the largest is given. An NQR line leaves out the hyperfine field of that order, which would split it.", "The remaining notes are on the crystal's structure and ground state.", "r²SCAN puts the magnetic metals Cr, Fe and Co too low in energy beside many of their compounds, so one that has been made can seem unstable, most of all where that element is among its competing phases.", "r²SCAN can give a metal moments that are too large, or that the real one lacks, and can choose the wrong order."], "caution": "Some of these results are doubtful; see the notes after them.", "values": {"sites": {"Mn": {"Vzz_1e21_V_per_m2": 0.13, "asymmetry": 0.0, "isotope": "55Mn", "quadrupole_coupling_size_MHz": 1.01, "highest_NQR_line_MHz": 0.304}, "Co": {"Vzz_1e21_V_per_m2": -1.63, "asymmetry": 0.69, "isotope": "59Co", "quadrupole_coupling_size_MHz": 16.6, "highest_NQR_line_MHz": 3.38}, "Sb1": {"Vzz_1e21_V_per_m2": -16.9, "asymmetry": 0.63, "Vzz_axis": "at 29° to its shortest bond (to Co)", "isotope": "121Sb", "quadrupole_coupling_size_MHz": 222, "highest_NQR_line_MHz": 62.4}, "Sb2": {"Vzz_1e21_V_per_m2": -19.2, "asymmetry": 0.67, "Vzz_axis": "at 25° to its shortest bond (to Co)", "isotope": "121Sb", "quadrupole_coupling_size_MHz": 252, "highest_NQR_line_MHz": 70.4}}}, "structure": {"cell": {"a": 12.988, "c": 7.876}, "sites": [["Mn", "3a", 0, 0, 0], ["Co", "9e", 0.5, 0, 0], ["Sb", "18f", 0.0063, 0.1765, 0.8258], ["Sb", "18f", 0.0577, 0.7837, 0.6165]], "relaxed_in": "r²SCAN", "starting_structure": "a guess, made by putting other elements into another crystal's structure, and relaxing or resizing it with learned potentials"}, "ground_state": {"method": "r²SCAN", "program": "dft", "energy_above_hull_meV_per_atom": 29, "magnetic_order": "ferrimagnetic"}, "notes_on_the_results": {"notes": ["By Löwdin's projections, Sb1's p orbital along the axis of Vzz holds 1.24 electrons, and the two across it 1.08 each on average; Sb2's p orbital along the axis of Vzz holds 1.21 electrons, and the two across it 1.03 each on average. These counts move charge from anions to cations, so they compare only between sites with like neighbours, and to about 0.03 electron. In our tests an imbalance of under 0.2 electron followed the gradient poorly.", "At Mn and Co, a coarser mesh of k-points may change the gradient by up to a quarter, or by 0.04 × 10²¹ V/m² where it is small."]}, "run_times": {"this_property": ["r²SCAN single point with electric field gradients, 2 runs (16 atoms, spin-polarised): 60 s (256 k-points) and 1.8 min (8×8×8 k-mesh) on 16 vCPUs (AMD EPYC).", "r²SCAN single point (16 atoms, 256 k-points, spin-polarised): 84 s on 16 vCPUs (AMD EPYC).", "Together these used 66 vCPU-minutes."]}}